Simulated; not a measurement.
{"material": "amorphous Nb₀.₈Sr₀.₂O₁.₆N₀.₄ on GaN", "family": "amorphous insulators on GaN and silicon carbide", "design": {"channel": "GaN", "host": "Nb", "guest": "Sr", "share": 0.2, "nitrogen": 0.2}, "what": "one periodic stack of amorphous Nb₀.₈Sr₀.₂O₁.₆N₀.₄ and GaN(0001), with two interfaces", "formula": "Ga120Nb28Sr7H18N136O62", "method": "Quenched from the melt with the learned potential PET-MAD, and partly relaxed in r²SCAN with the channel's inner planes held. The barriers use this stack's line-up, HSE06 edges for the channel, and dielectric-dependent PBE0 edges for the vibrating glass. The channel is two mirrored halves, whose backs are capped with hydrogen and face each other across a gap.", "check_against_measurements": {"summary": "Barriers for holes were compared with 18 photoemission values from three groups, mostly of simple oxides on GaN. A change of insulator within one group's values was 0.63 eV off, against 1.03 eV for predicting no change, but among the metal oxides alone it was hardly better than predicting no change. Barriers for electrons failed the same check (1.6 eV off, no better than no change), and oxynitrides, the interface's own dipole and the other properties are unchecked.", "properties": {"barrier for holes": {"bar": "missed, with an error in a change of 0.63 eV, where 0.5 was allowed and predicting no change gives 1.03", "least_change_taken_as_resolved": "0.65 eV"}}, "failed": {"barrier for electrons": "an error in a change of 1.63 eV, against a bar of 0.50 and 1.60 for predicting no change"}}, "known_limit": "Against 12 measured cases on GaN and SiC, ten of this method's conduction edges were within about 0.8 eV, as often high as low. MgO's was about 3 eV too low, and that of an oxide of Al and Ti 1.5 eV too high. So a change in the barrier for electrons between insulators was no better than predicting none.", "caveats": ["By our own rule, a cell is partly crystallised if its cations' strongest Bragg peak is over half a perfect crystal's. Glassy ones have 0.15 to 0.4 of it, and some lie between.", "The hybrid's gaps of these glasses can miss those of real films by about 2 eV either way. Silica's is 9.9 eV against a measured 8.9 (Afanas'ev and Stesmans, 2000), and MgO's barriers on GaN are 2.3 eV for holes and 0.1 for electrons, against a measured 1.2 and 2.8 (Supardan and colleagues, 2019)."], "quench_ps": 13.8, "partly_crystallised": false, "strongest_bragg_peak_of_the_cations": 0.277, "barriers_ev": {"electrons": 0.546, "holes": 0.373}, "r2scan_gap_at_one_k_point_ev": 1.942, "largest_force_left_ev_angstrom": 0.074, "structure_from_learned_potential": {"lattice_angstrom": [[9.567, 5.524, 0.0], [-9.567, 5.524, 0.0], [0.0, 0.0, 48.783]], "sites_fractional": [["Ga", 0.0006, 0.5038, 0.5781], ["Ga", 0.1662, 0.837, 0.575], ["Ga", 0.0013, 0.003, 0.5749], ["Ga", 0.1704, 0.3349, 0.5762], ["Ga", 0.3329, 0.6673, 0.5744], ["Ga", 0.336, 0.1713, 0.5745], ["Ga", 0.502, 0.5024, 0.5744], ["Ga", 0.6718, 0.8392, 0.576], ["Ga", 0.4992, 0.0, 0.5737], ["Ga", 0.6682, 0.3355, 0.5746], ["Ga", 0.8315, 0.6714, 0.577], ["Ga", 0.8342, 0.1705, 0.5755], ["N", 0.1663, 0.6686, 0.5626], ["N", 0.3332, 0.0023, 0.5621], ["N", 0.1687, 0.1697, 0.5616], ["N", 0.3345, 0.5008, 0.5618], ["N", 0.5016, 0.8337, 0.5625], ["N", 0.5028, 0.3366, 0.5616], ["N", 0.6671, 0.6701, 0.5622], ["N", 0.8353, 0.0051, 0.5615], ["N", 0.6668, 0.1685, 0.5615], ["N", 0.8347, 0.504, 0.5632], ["N", 0.9984, 0.8352, 0.562], ["N", 0.0037, 0.3388, 0.5639], ["Ga", 0.166, 0.6664, 0.5224], ["Ga", 0.3329, 0.0002, 0.5219], ["Ga", 0.1667, 0.1672, 0.5219], ["Ga", 0.3333, 0.4995, 0.5219], ["Ga", 0.5007, 0.833, 0.522], ["Ga", 0.5005, 0.3338, 0.5217], ["Ga", 0.6673, 0.6673, 0.5222], ["Ga", 0.8336, 0.0006, 0.5219], ["Ga", 0.6671, 0.1672, 0.5217], ["Ga", 0.8341, 0.5011, 0.5227], ["Ga", 0.9993, 0.8334, 0.5221], ["Ga", 0.0008, 0.3345, 0.5228], ["N", 0.0, 0.5, 0.5088], ["N", 0.1667, 0.8333, 0.5088], ["N", 0.0, 0.0, 0.5088], ["N", 0.1667, 0.3333, 0.5088], ["N", 0.3333, 0.6667, 0.5088], ["N", 0.3333, 0.1667, 0.5088], ["N", 0.5, 0.5, 0.5088], ["N", 0.6667, 0.8333, 0.5088], ["N", 0.5, 0.0, 0.5088], ["N", 0.6667, 0.3333, 0.5088], ["N", 0.8333, 0.6667, 0.5088], ["N", 0.8333, 0.1667, 0.5088], ["Ga", 0.0, 0.5, 0.4687], ["Ga", 0.1667, 0.8333, 0.4687], ["Ga", 0.0, 0.0, 0.4687], ["Ga", 0.1667, 0.3333, 0.4687], ["Ga", 0.3333, 0.6667, 0.4687], ["Ga", 0.3333, 0.1667, 0.4687], ["Ga", 0.5, 0.5, 0.4687], ["Ga", 0.6667, 0.8333, 0.4687], ["Ga", 0.5, 0.0, 0.4687], ["Ga", 0.6667, 0.3333, 0.4687], ["Ga", 0.8333, 0.6667, 0.4687], ["Ga", 0.8333, 0.1667, 0.4687], ["N", 0.1667, 0.6667, 0.4555], ["N", 0.3333, 1.0, 0.4555], ["N", 0.1667, 0.1667, 0.4555], ["N", 0.3333, 0.5, 0.4555], ["N", 0.5, 0.8333, 0.4555], ["N", 0.5, 0.3333, 0.4555], ["N", 0.6667, 0.6667, 0.4555], ["N", 0.8333, 1.0, 0.4555], ["N", 0.6667, 0.1667, 0.4555], ["N", 0.8333, 0.5, 0.4555], ["N", 0.0, 0.8333, 0.4555], ["N", 1.0, 0.3333, 0.4555], ["Ga", 0.1667, 0.6667, 0.4154], ["Ga", 0.3333, 1.0, 0.4154], ["Ga", 0.1667, 0.1667, 0.4154], ["Ga", 0.3333, 0.5, 0.4154], ["Ga", 0.5, 0.8333, 0.4154], ["Ga", 0.5, 0.3333, 0.4154], ["Ga", 0.6667, 0.6667, 0.4154], ["Ga", 0.8333, 1.0, 0.4154], ["Ga", 0.6667, 0.1667, 0.4154], ["Ga", 0.8333, 0.5, 0.4154], ["Ga", 0.0, 0.8333, 0.4154], ["Ga", 1.0, 0.3333, 0.4154], ["N", 0.0, 0.5, 0.4023], ["N", 0.1667, 0.8333, 0.4023], ["N", 0.0, 0.0, 0.4023], ["N", 0.1667, 0.3333, 0.4023], ["N", 0.3333, 0.6667, 0.4023], ["N", 0.3333, 0.1667, 0.4023], ["N", 0.5, 0.5, 0.4023], ["N", 0.6667, 0.8333, 0.4023], ["N", 0.5, 0.0, 0.4023], ["N", 0.6667, 0.3333, 0.4023], ["N", 0.8333, 0.6667, 0.4023], ["N", 0.8333, 0.1667, 0.4023], ["Ga", 0.0, 0.5, 0.3622], ["Ga", 0.1667, 0.8333, 0.3622], ["Ga", 0.0, 0.0, 0.3622], ["Ga", 0.1667, 0.3333, 0.3622], ["Ga", 0.3333, 0.6667, 0.3622], ["Ga", 0.3333, 0.1667, 0.3622], ["Ga", 0.5, 0.5, 0.3622], ["Ga", 0.6667, 0.8333, 0.3622], ["Ga", 0.5, 0.0, 0.3622], ["Ga", 0.6667, 0.3333, 0.3622], ["Ga", 0.8333, 0.6667, 0.3622], ["Ga", 0.8333, 0.1667, 0.3622], ["N", 0.1667, 0.6667, 0.3491], ["N", 0.3333, 1.0, 0.3491], ["N", 0.1667, 0.1667, 0.3491], ["N", 0.3333, 0.5, 0.3491], ["N", 0.5, 0.8333, 0.3491], ["N", 0.5, 0.3333, 0.3491], ["N", 0.6667, 0.6667, 0.3491], ["N", 0.8333, 1.0, 0.3491], ["N", 0.6667, 0.1667, 0.3491], ["N", 0.8333, 0.5, 0.3491], ["N", 0.0, 0.8333, 0.3491], ["N", 1.0, 0.3333, 0.3491], ["H", 0.3333, 1.0, 0.3282], ["H", 0.1667, 0.1667, 0.3282], ["H", 0.3333, 0.5, 0.3282], ["H", 0.5, 0.8333, 0.3282], ["H", 0.6667, 0.6667, 0.3282], ["H", 0.6667, 0.1667, 0.3282], ["H", 0.8333, 0.5, 0.3282], ["H", 0.0, 0.8333, 0.3282], ["H", 1.0, 0.3333, 0.3282], ["Ga", 0.0072, 0.5034, 0.9995], ["Ga", 0.1664, 0.833, 0.0016], ["Ga", 0.0031, 0.0042, 0.9995], ["Ga", 0.1681, 0.3368, 0.9999], ["Ga", 0.3364, 0.6677, 0.0011], ["Ga", 0.3365, 0.1688, 0.0017], ["Ga", 0.501, 0.4983, 1.0], ["Ga", 0.6663, 0.8337, 0.0012], ["Ga", 0.499, 0.9989, 0.9988], ["Ga", 0.6652, 0.3328, 0.9996], ["Ga", 0.8323, 0.6643, 0.9994], ["Ga", 0.8305, 0.17, 0.9999], ["N", 0.1701, 0.6688, 0.014], ["N", 0.3331, 0.9991, 0.0131], ["N", 0.1681, 0.1701, 0.0131], ["N", 0.3349, 0.4997, 0.013], ["N", 0.5003, 0.8348, 0.0138], ["N", 0.5027, 0.3348, 0.0143], ["N", 0.6679, 0.6662, 0.0125], ["N", 0.8353, 0.0034, 0.012], ["N", 0.6629, 0.1658, 0.0134], ["N", 0.8361, 0.4987, 0.012], ["N", 0.9977, 0.8347, 0.0125], ["N", 0.0008, 0.3346, 0.0126], ["Ga", 0.1672, 0.6667, 0.0536], ["Ga", 0.3341, 0.9999, 0.0533], ["Ga", 0.1669, 0.1673, 0.0532], ["Ga", 0.3337, 0.4997, 0.0532], ["Ga", 0.4998, 0.834, 0.0534], ["Ga", 0.5009, 0.3337, 0.0536], ["Ga", 0.6668, 0.6662, 0.053], ["Ga", 0.8339, 0.0009, 0.0528], ["Ga", 0.6657, 0.1664, 0.0531], ["Ga", 0.8336, 0.4993, 0.0527], ["Ga", 0.9994, 0.8336, 0.053], ["Ga", 0.0001, 0.3336, 0.053], ["N", 0.0, 0.5, 0.0664], ["N", 0.1667, 0.8333, 0.0664], ["N", 0.0, 0.0, 0.0664], ["N", 0.1667, 0.3333, 0.0664], ["N", 0.3333, 0.6667, 0.0664], ["N", 0.3333, 0.1667, 0.0664], ["N", 0.5, 0.5, 0.0664], ["N", 0.6667, 0.8333, 0.0664], ["N", 0.5, 0.0, 0.0664], ["N", 0.6667, 0.3333, 0.0664], ["N", 0.8333, 0.6667, 0.0664], ["N", 0.8333, 0.1667, 0.0664], ["Ga", 0.0, 0.5, 0.1065], ["Ga", 0.1667, 0.8333, 0.1065], ["Ga", 0.0, 0.0, 0.1065], ["Ga", 0.1667, 0.3333, 0.1065], ["Ga", 0.3333, 0.6667, 0.1065], ["Ga", 0.3333, 0.1667, 0.1065], ["Ga", 0.5, 0.5, 0.1065], ["Ga", 0.6667, 0.8333, 0.1065], ["Ga", 0.5, 0.0, 0.1065], ["Ga", 0.6667, 0.3333, 0.1065], ["Ga", 0.8333, 0.6667, 0.1065], ["Ga", 0.8333, 0.1667, 0.1065], ["N", 0.1667, 0.6667, 0.1196], ["N", 0.3333, 1.0, 0.1196], ["N", 0.1667, 0.1667, 0.1196], ["N", 0.3333, 0.5, 0.1196], ["N", 0.5, 0.8333, 0.1196], ["N", 0.5, 0.3333, 0.1196], ["N", 0.6667, 0.6667, 0.1196], ["N", 0.8333, 1.0, 0.1196], ["N", 0.6667, 0.1667, 0.1196], ["N", 0.8333, 0.5, 0.1196], ["N", 0.0, 0.8333, 0.1196], ["N", 1.0, 0.3333, 0.1196], ["Ga", 0.1667, 0.6667, 0.1597], ["Ga", 0.3333, 1.0, 0.1597], ["Ga", 0.1667, 0.1667, 0.1597], ["Ga", 0.3333, 0.5, 0.1597], ["Ga", 0.5, 0.8333, 0.1597], ["Ga", 0.5, 0.3333, 0.1597], ["Ga", 0.6667, 0.6667, 0.1597], ["Ga", 0.8333, 1.0, 0.1597], ["Ga", 0.6667, 0.1667, 0.1597], ["Ga", 0.8333, 0.5, 0.1597], ["Ga", 0.0, 0.8333, 0.1597], ["Ga", 1.0, 0.3333, 0.1597], ["N", 0.0, 0.5, 0.1728], ["N", 0.1667, 0.8333, 0.1728], ["N", 0.0, 0.0, 0.1728], ["N", 0.1667, 0.3333, 0.1728], ["N", 0.3333, 0.6667, 0.1728], ["N", 0.3333, 0.1667, 0.1728], ["N", 0.5, 0.5, 0.1728], ["N", 0.6667, 0.8333, 0.1728], ["N", 0.5, 0.0, 0.1728], ["N", 0.6667, 0.3333, 0.1728], ["N", 0.8333, 0.6667, 0.1728], ["N", 0.8333, 0.1667, 0.1728], ["Ga", 0.0, 0.5, 0.213], ["Ga", 0.1667, 0.8333, 0.213], ["Ga", 0.0, 0.0, 0.213], ["Ga", 0.1667, 0.3333, 0.213], ["Ga", 0.3333, 0.6667, 0.213], ["Ga", 0.3333, 0.1667, 0.213], ["Ga", 0.5, 0.5, 0.213], ["Ga", 0.6667, 0.8333, 0.213], ["Ga", 0.5, 0.0, 0.213], ["Ga", 0.6667, 0.3333, 0.213], ["Ga", 0.8333, 0.6667, 0.213], ["Ga", 0.8333, 0.1667, 0.213], ["N", 0.1667, 0.6667, 0.2261], ["N", 0.3333, 1.0, 0.2261], ["N", 0.1667, 0.1667, 0.2261], ["N", 0.3333, 0.5, 0.2261], ["N", 0.5, 0.8333, 0.2261], ["N", 0.5, 0.3333, 0.2261], ["N", 0.6667, 0.6667, 0.2261], ["N", 0.8333, 1.0, 0.2261], ["N", 0.6667, 0.1667, 0.2261], ["N", 0.8333, 0.5, 0.2261], ["N", 0.0, 0.8333, 0.2261], ["N", 1.0, 0.3333, 0.2261], ["H", 0.3333, 1.0, 0.247], ["H", 0.1667, 0.1667, 0.247], ["H", 0.3333, 0.5, 0.247], ["H", 0.5, 0.8333, 0.247], ["H", 0.6667, 0.6667, 0.247], ["H", 0.6667, 0.1667, 0.247], ["H", 0.8333, 0.5, 0.247], ["H", 0.0, 0.8333, 0.247], ["H", 1.0, 0.3333, 0.247], ["O", 0.6373, 0.3149, 0.9611], ["O", 0.5093, 0.8274, 0.7042], ["N", 0.793, 0.8683, 0.6674], ["Sr", 0.2874, 0.9813, 0.9282], ["O", 0.1986, 0.8743, 0.7749], ["O", 0.0522, 0.8284, 0.8296], ["O", 0.8454, 0.6476, 0.9611], ["Nb", 0.8524, 0.0344, 0.6338], ["N", 0.4908, 0.8997, 0.7586], ["O", 0.981, 0.1574, 0.91], ["N", 0.9796, 0.2059, 0.7715], ["O", 0.9044, 0.6793, 0.7799], ["Nb", 0.9966, 0.6859, 0.6309], ["O", 0.0534, 0.5431, 0.9622], ["O", 0.145, 0.8192, 0.9633], ["O", 0.4978, 0.9966, 0.6122], ["O", 0.9942, 0.5236, 0.6164], ["N", 0.363, 0.3432, 0.6597], ["O", 0.3225, 0.6365, 0.6121], ["Sr", 0.9515, 0.3143, 0.68], ["O", 0.3426, 0.1726, 0.9642], ["Nb", 0.4528, 0.5565, 0.8918], ["Nb", 0.0816, 0.4324, 0.8319], ["O", 0.1483, 0.8308, 0.6127], ["N", 0.6665, 0.5165, 0.6623], ["Sr", 0.0526, 0.6732, 0.8668], ["Nb", 0.4895, 0.7423, 0.7418], ["O", 0.5797, 0.6832, 0.7692], ["O", 0.4598, 0.1389, 0.7647], ["Nb", 0.8505, 0.17, 0.885], ["Nb", 0.2969, 0.3921, 0.6953], ["O", 0.7909, 0.1022, 0.7128], ["Sr", 0.7242, 0.1594, 0.7585], ["O", 0.9605, 0.3249, 0.8636], ["Nb", 0.5285, 0.8464, 0.9397], ["O", 0.4452, 0.5195, 0.7139], ["Nb", 0.3411, 0.5188, 0.6359], ["O", 0.5031, 0.6126, 0.8572], ["Nb", 0.6993, 0.7183, 0.641], ["O", 0.2559, 0.2088, 0.707], ["O", 0.5434, 0.7128, 0.9123], ["O", 0.7378, 0.5927, 0.7327], ["Nb", 0.7023, 0.4751, 0.7004], ["O", 0.2015, 0.5778, 0.8523], ["Nb", 0.2269, 0.2865, 0.7985], ["O", 0.3467, 0.6597, 0.9629], ["Nb", 0.2101, 0.5786, 0.9327], ["O", 0.8065, 0.1946, 0.9631], ["O", 0.3236, 0.7625, 0.9195], ["Nb", 0.3939, 0.1633, 0.6911], ["O", 0.6446, 0.8262, 0.9639], ["O", 0.0532, 0.5699, 0.9138], ["O", 0.3417, 0.0016, 0.7136], ["Nb", 0.3615, 0.9657, 0.7526], ["O", 0.0235, 0.1524, 0.6595], ["O", 0.7683, 0.2558, 0.9066], ["O", 0.0307, 0.0405, 0.9613], ["Sr", 0.5207, 0.4005, 0.7614], ["Nb", 0.002, 0.6807, 0.9415], ["Nb", 0.5343, 0.3657, 0.6402], ["O", 0.5091, 0.653, 0.6535], ["O", 0.4965, 0.4617, 0.963], ["Nb", 0.9177, 0.0876, 0.7999], ["N", 0.0172, 0.0377, 0.6134], ["O", 0.6494, 0.3146, 0.6131], ["O", 0.2614, 0.4792, 0.9081], ["O", 0.9975, 0.4657, 0.7581], ["Nb", 0.0459, 0.8794, 0.7953], ["N", 0.5036, 0.9884, 0.9595], ["Sr", 0.0283, 0.931, 0.6918], ["O", 0.3404, 0.1924, 0.6124], ["Nb", 0.1808, 0.1563, 0.6351], ["N", 0.8629, 0.8821, 0.7899], ["O", 0.205, 0.3435, 0.6148], ["N", 0.7102, 0.854, 0.6147], ["O", 0.1578, 0.3465, 0.9604], ["O", 0.2232, 0.0585, 0.6618], ["Nb", 0.6928, 0.9458, 0.692], ["O", 0.0664, 0.2339, 0.8266], ["O", 0.1383, 0.0809, 0.7977], ["O", 0.8324, 0.4253, 0.699], ["Nb", 0.4727, 0.3182, 0.9393], ["O", 0.5123, 0.436, 0.9059], ["Nb", 0.1542, 0.4324, 0.7533], ["O", 0.7214, 0.3707, 0.7791], ["O", 0.1275, 0.3644, 0.7161], ["O", 0.7342, 0.0459, 0.8022], ["N", 0.9596, 0.4964, 0.8204], ["O", 0.3986, 0.351, 0.8101], ["Sr", 0.6109, 0.7923, 0.8161], ["O", 0.9999, 0.7197, 0.6674], ["O", 0.5069, 0.5005, 0.6133], ["N", 0.8314, 0.6809, 0.6165], ["Nb", 0.1111, 0.1913, 0.9376], ["O", 0.6545, 0.9989, 0.918], ["N", 0.7008, 0.0596, 0.6605], ["Nb", 0.6289, 0.1362, 0.633], ["O", 0.2666, 0.2097, 0.9198], ["O", 0.7619, 0.0271, 0.8626], ["Nb", 0.8052, 0.7764, 0.753], ["O", 0.1926, 0.4535, 0.798], ["O", 0.2696, 0.3399, 0.7612], ["Nb", 0.8988, 0.507, 0.7845], ["O", 0.5089, 0.1843, 0.92], ["N", 0.5251, 0.2001, 0.6592], ["O", 0.9797, 0.876, 0.7399], ["N", 0.8108, 0.1642, 0.6144], ["O", 0.2255, 0.4805, 0.6674], ["N", 0.5408, 0.307, 0.7122], ["Nb", 0.6614, 0.1651, 0.9389], ["O", 0.0397, 0.7949, 0.9115], ["O", 0.7194, 0.841, 0.7284], ["N", 0.297, 0.6134, 0.7474]]}, "structure_after_r2scan": {"lattice_angstrom": [[9.567, 5.524, 0.0], [-9.567, 5.524, 0.0], [0.0, 0.0, 48.783]], "sites_fractional": [["Ga", 0.9992, 0.5007, 0.5777], ["Ga", 0.1643, 0.8334, 0.5751], ["Ga", 0.9996, 0.0, 0.5746], ["Ga", 0.1692, 0.3321, 0.5762], ["Ga", 0.3312, 0.6634, 0.5749], ["Ga", 0.334, 0.1681, 0.5746], ["Ga", 0.5001, 0.4987, 0.5746], ["Ga", 0.6699, 0.8343, 0.5762], ["Ga", 0.4972, 0.9964, 0.5736], ["Ga", 0.6664, 0.3318, 0.5748], ["Ga", 0.83, 0.6671, 0.5768], ["Ga", 0.8321, 0.1666, 0.5758], ["N", 0.1658, 0.6659, 0.5626], ["N", 0.3315, 0.9995, 0.5622], ["N", 0.1674, 0.1672, 0.5615], ["N", 0.3333, 0.4979, 0.5618], ["N", 0.5, 0.8299, 0.5626], ["N", 0.5012, 0.3333, 0.5617], ["N", 0.6654, 0.6662, 0.5621], ["N", 0.833, 0.0015, 0.5615], ["N", 0.6651, 0.1651, 0.5616], ["N", 0.833, 0.4999, 0.5629], ["N", 0.997, 0.8322, 0.5619], ["N", 0.0018, 0.3351, 0.5639], ["Ga", 0.1661, 0.6662, 0.5225], ["Ga", 0.3326, 0.9999, 0.522], ["Ga", 0.1666, 0.167, 0.5219], ["Ga", 0.3332, 0.4993, 0.522], ["Ga", 0.5004, 0.8324, 0.5222], ["Ga", 0.5004, 0.3335, 0.5219], ["Ga", 0.6671, 0.6669, 0.5223], ["Ga", 0.8332, 0.0002, 0.522], ["Ga", 0.667, 0.1669, 0.5218], ["Ga", 0.8337, 0.5005, 0.5227], ["Ga", 0.9991, 0.833, 0.5222], ["Ga", 0.0005, 0.334, 0.523], ["N", 0.0, 0.5, 0.5088], ["N", 0.1667, 0.8333, 0.5088], ["N", 0.0, 0.0, 0.5088], ["N", 0.1667, 0.3333, 0.5088], ["N", 0.3333, 0.6667, 0.5088], ["N", 0.3333, 0.1667, 0.5088], ["N", 0.5, 0.5, 0.5088], ["N", 0.6667, 0.8333, 0.5088], ["N", 0.5, 0.0, 0.5088], ["N", 0.6667, 0.3333, 0.5088], ["N", 0.8333, 0.6667, 0.5088], ["N", 0.8333, 0.1667, 0.5088], ["Ga", 0.0, 0.5, 0.4687], ["Ga", 0.1667, 0.8333, 0.4687], ["Ga", 0.0, 0.0, 0.4687], ["Ga", 0.1667, 0.3333, 0.4687], ["Ga", 0.3333, 0.6667, 0.4687], ["Ga", 0.3333, 0.1667, 0.4687], ["Ga", 0.5, 0.5, 0.4687], ["Ga", 0.6667, 0.8333, 0.4687], ["Ga", 0.5, 0.0, 0.4687], ["Ga", 0.6667, 0.3333, 0.4687], ["Ga", 0.8333, 0.6667, 0.4687], ["Ga", 0.8333, 0.1667, 0.4687], ["N", 0.1667, 0.6667, 0.4555], ["N", 0.3333, 1.0, 0.4555], ["N", 0.1667, 0.1667, 0.4555], ["N", 0.3333, 0.5, 0.4555], ["N", 0.5, 0.8333, 0.4555], ["N", 0.5, 0.3333, 0.4555], ["N", 0.6667, 0.6667, 0.4555], ["N", 0.8333, 1.0, 0.4555], ["N", 0.6667, 0.1667, 0.4555], ["N", 0.8333, 0.5, 0.4555], ["N", 0.0, 0.8333, 0.4555], ["N", 1.0, 0.3333, 0.4555], ["Ga", 0.1667, 0.6667, 0.4154], ["Ga", 0.3333, 1.0, 0.4154], ["Ga", 0.1667, 0.1667, 0.4154], ["Ga", 0.3333, 0.5, 0.4154], ["Ga", 0.5, 0.8333, 0.4154], ["Ga", 0.5, 0.3333, 0.4154], ["Ga", 0.6667, 0.6667, 0.4154], ["Ga", 0.8333, 1.0, 0.4154], ["Ga", 0.6667, 0.1667, 0.4154], ["Ga", 0.8333, 0.5, 0.4154], ["Ga", 0.0, 0.8333, 0.4154], ["Ga", 1.0, 0.3333, 0.4154], ["N", 0.0, 0.5, 0.4023], ["N", 0.1667, 0.8333, 0.4023], ["N", 0.0, 0.0, 0.4023], ["N", 0.1667, 0.3333, 0.4023], ["N", 0.3333, 0.6667, 0.4023], ["N", 0.3333, 0.1667, 0.4023], ["N", 0.5, 0.5, 0.4023], ["N", 0.6667, 0.8333, 0.4023], ["N", 0.5, 0.0, 0.4023], ["N", 0.6667, 0.3333, 0.4023], ["N", 0.8333, 0.6667, 0.4023], ["N", 0.8333, 0.1667, 0.4023], ["Ga", 0.0, 0.5, 0.3622], ["Ga", 0.1667, 0.8333, 0.3622], ["Ga", 0.0, 0.0, 0.3622], ["Ga", 0.1667, 0.3333, 0.3622], ["Ga", 0.3333, 0.6667, 0.3622], ["Ga", 0.3333, 0.1667, 0.3622], ["Ga", 0.5, 0.5, 0.3622], ["Ga", 0.6667, 0.8333, 0.3622], ["Ga", 0.5, 0.0, 0.3622], ["Ga", 0.6667, 0.3333, 0.3622], ["Ga", 0.8333, 0.6667, 0.3622], ["Ga", 0.8333, 0.1667, 0.3622], ["N", 0.1667, 0.6667, 0.3491], ["N", 0.3333, 1.0, 0.3491], ["N", 0.1667, 0.1667, 0.3491], ["N", 0.3333, 0.5, 0.3491], ["N", 0.5, 0.8333, 0.3491], ["N", 0.5, 0.3333, 0.3491], ["N", 0.6667, 0.6667, 0.3491], ["N", 0.8333, 1.0, 0.3491], ["N", 0.6667, 0.1667, 0.3491], ["N", 0.8333, 0.5, 0.3491], ["N", 0.0, 0.8333, 0.3491], ["N", 1.0, 0.3333, 0.3491], ["H", 0.3333, 1.0, 0.3282], ["H", 0.1667, 0.1667, 0.3282], ["H", 0.3333, 0.5, 0.3282], ["H", 0.5, 0.8333, 0.3282], ["H", 0.6667, 0.6667, 0.3282], ["H", 0.6667, 0.1667, 0.3282], ["H", 0.8333, 0.5, 0.3282], ["H", 0.0, 0.8333, 0.3282], ["H", 1.0, 0.3333, 0.3282], ["Ga", 0.0067, 0.5036, 0.9995], ["Ga", 0.166, 0.833, 0.0012], ["Ga", 0.0028, 0.0034, 0.9995], ["Ga", 0.167, 0.3357, 0.9997], ["Ga", 0.3359, 0.6674, 0.0007], ["Ga", 0.3355, 0.1683, 0.0014], ["Ga", 0.5001, 0.4977, 0.9997], ["Ga", 0.666, 0.8333, 0.0008], ["Ga", 0.4989, 0.9986, 0.9983], ["Ga", 0.6647, 0.3325, 0.9995], ["Ga", 0.8322, 0.6644, 0.9992], ["Ga", 0.8303, 0.1704, 0.9997], ["N", 0.1704, 0.6693, 0.0139], ["N", 0.333, 0.9991, 0.0129], ["N", 0.1675, 0.1697, 0.0131], ["N", 0.3342, 0.4992, 0.0129], ["N", 0.5004, 0.8345, 0.0136], ["N", 0.502, 0.3342, 0.0141], ["N", 0.6673, 0.6657, 0.0124], ["N", 0.8349, 0.0032, 0.0119], ["N", 0.6626, 0.1658, 0.0132], ["N", 0.8355, 0.4987, 0.012], ["N", 0.9977, 0.8341, 0.0125], ["N", 0.0005, 0.3348, 0.0126], ["Ga", 0.1673, 0.6669, 0.0535], ["Ga", 0.3341, 0.9998, 0.0531], ["Ga", 0.1668, 0.1674, 0.0532], ["Ga", 0.3335, 0.4997, 0.0531], ["Ga", 0.4998, 0.834, 0.0533], ["Ga", 0.5007, 0.3336, 0.0535], ["Ga", 0.6667, 0.6662, 0.0529], ["Ga", 0.8338, 0.0009, 0.0527], ["Ga", 0.6654, 0.1663, 0.0529], ["Ga", 0.8334, 0.4993, 0.0526], ["Ga", 0.9993, 0.8334, 0.053], ["Ga", 0.0001, 0.3336, 0.0529], ["N", 0.0, 0.5, 0.0664], ["N", 0.1667, 0.8333, 0.0664], ["N", 0.0, 0.0, 0.0664], ["N", 0.1667, 0.3333, 0.0664], ["N", 0.3333, 0.6667, 0.0664], ["N", 0.3333, 0.1667, 0.0664], ["N", 0.5, 0.5, 0.0664], ["N", 0.6667, 0.8333, 0.0664], ["N", 0.5, 0.0, 0.0664], ["N", 0.6667, 0.3333, 0.0664], ["N", 0.8333, 0.6667, 0.0664], ["N", 0.8333, 0.1667, 0.0664], ["Ga", 0.0, 0.5, 0.1065], ["Ga", 0.1667, 0.8333, 0.1065], ["Ga", 0.0, 0.0, 0.1065], ["Ga", 0.1667, 0.3333, 0.1065], ["Ga", 0.3333, 0.6667, 0.1065], ["Ga", 0.3333, 0.1667, 0.1065], ["Ga", 0.5, 0.5, 0.1065], ["Ga", 0.6667, 0.8333, 0.1065], ["Ga", 0.5, 0.0, 0.1065], ["Ga", 0.6667, 0.3333, 0.1065], ["Ga", 0.8333, 0.6667, 0.1065], ["Ga", 0.8333, 0.1667, 0.1065], ["N", 0.1667, 0.6667, 0.1196], ["N", 0.3333, 1.0, 0.1196], ["N", 0.1667, 0.1667, 0.1196], ["N", 0.3333, 0.5, 0.1196], ["N", 0.5, 0.8333, 0.1196], ["N", 0.5, 0.3333, 0.1196], ["N", 0.6667, 0.6667, 0.1196], ["N", 0.8333, 1.0, 0.1196], ["N", 0.6667, 0.1667, 0.1196], ["N", 0.8333, 0.5, 0.1196], ["N", 0.0, 0.8333, 0.1196], ["N", 1.0, 0.3333, 0.1196], ["Ga", 0.1667, 0.6667, 0.1597], ["Ga", 0.3333, 1.0, 0.1597], ["Ga", 0.1667, 0.1667, 0.1597], ["Ga", 0.3333, 0.5, 0.1597], ["Ga", 0.5, 0.8333, 0.1597], ["Ga", 0.5, 0.3333, 0.1597], ["Ga", 0.6667, 0.6667, 0.1597], ["Ga", 0.8333, 1.0, 0.1597], ["Ga", 0.6667, 0.1667, 0.1597], ["Ga", 0.8333, 0.5, 0.1597], ["Ga", 0.0, 0.8333, 0.1597], ["Ga", 1.0, 0.3333, 0.1597], ["N", 0.0, 0.5, 0.1728], ["N", 0.1667, 0.8333, 0.1728], ["N", 0.0, 0.0, 0.1728], ["N", 0.1667, 0.3333, 0.1728], ["N", 0.3333, 0.6667, 0.1728], ["N", 0.3333, 0.1667, 0.1728], ["N", 0.5, 0.5, 0.1728], ["N", 0.6667, 0.8333, 0.1728], ["N", 0.5, 0.0, 0.1728], ["N", 0.6667, 0.3333, 0.1728], ["N", 0.8333, 0.6667, 0.1728], ["N", 0.8333, 0.1667, 0.1728], ["Ga", 0.0, 0.5, 0.213], ["Ga", 0.1667, 0.8333, 0.213], ["Ga", 0.0, 0.0, 0.213], ["Ga", 0.1667, 0.3333, 0.213], ["Ga", 0.3333, 0.6667, 0.213], ["Ga", 0.3333, 0.1667, 0.213], ["Ga", 0.5, 0.5, 0.213], ["Ga", 0.6667, 0.8333, 0.213], ["Ga", 0.5, 0.0, 0.213], ["Ga", 0.6667, 0.3333, 0.213], ["Ga", 0.8333, 0.6667, 0.213], ["Ga", 0.8333, 0.1667, 0.213], ["N", 0.1667, 0.6667, 0.2261], ["N", 0.3333, 1.0, 0.2261], ["N", 0.1667, 0.1667, 0.2261], ["N", 0.3333, 0.5, 0.2261], ["N", 0.5, 0.8333, 0.2261], ["N", 0.5, 0.3333, 0.2261], ["N", 0.6667, 0.6667, 0.2261], ["N", 0.8333, 1.0, 0.2261], ["N", 0.6667, 0.1667, 0.2261], ["N", 0.8333, 0.5, 0.2261], ["N", 0.0, 0.8333, 0.2261], ["N", 1.0, 0.3333, 0.2261], ["H", 0.3333, 1.0, 0.247], ["H", 0.1667, 0.1667, 0.247], ["H", 0.3333, 0.5, 0.247], ["H", 0.5, 0.8333, 0.247], ["H", 0.6667, 0.6667, 0.247], ["H", 0.6667, 0.1667, 0.247], ["H", 0.8333, 0.5, 0.247], ["H", 0.0, 0.8333, 0.247], ["H", 1.0, 0.3333, 0.247], ["O", 0.6359, 0.3147, 0.9612], ["O", 0.4966, 0.7976, 0.7033], ["N", 0.7899, 0.8574, 0.6672], ["Sr", 0.2844, 0.9782, 0.9266], ["O", 0.1843, 0.8461, 0.7731], ["O", 0.0444, 0.7987, 0.8281], ["O", 0.8432, 0.6491, 0.9611], ["Nb", 0.845, 0.0187, 0.6336], ["N", 0.4754, 0.8695, 0.7567], ["O", 0.9745, 0.1404, 0.9108], ["N", 0.9665, 0.179, 0.7721], ["O", 0.8892, 0.6492, 0.7797], ["Nb", 0.9921, 0.6777, 0.6309], ["O", 0.0514, 0.5439, 0.9625], ["O", 0.1454, 0.8208, 0.963], ["O", 0.4927, 0.9867, 0.6118], ["O", 0.9911, 0.5175, 0.6157], ["N", 0.3536, 0.33, 0.6594], ["O", 0.3178, 0.6253, 0.6123], ["Sr", 0.9415, 0.2936, 0.682], ["O", 0.3369, 0.1697, 0.9639], ["Nb", 0.4483, 0.5504, 0.8921], ["Nb", 0.0641, 0.3984, 0.8327], ["O", 0.1427, 0.8243, 0.6126], ["N", 0.6558, 0.5048, 0.6617], ["Sr", 0.0354, 0.6459, 0.8656], ["Nb", 0.4761, 0.7115, 0.7405], ["O", 0.5711, 0.6564, 0.7679], ["O", 0.449, 0.1094, 0.7638], ["Nb", 0.8321, 0.1385, 0.8867], ["Nb", 0.2872, 0.3726, 0.6954], ["O", 0.7767, 0.0777, 0.7132], ["Sr", 0.7053, 0.1254, 0.76], ["O", 0.94, 0.2869, 0.8638], ["Nb", 0.5271, 0.8443, 0.9394], ["O", 0.4376, 0.5014, 0.7136], ["Nb", 0.3349, 0.5072, 0.6364], ["O", 0.4941, 0.5975, 0.8572], ["Nb", 0.6945, 0.7035, 0.6416], ["O", 0.2449, 0.1881, 0.7066], ["O", 0.5377, 0.7124, 0.9113], ["O", 0.7275, 0.5672, 0.732], ["Nb", 0.6879, 0.4527, 0.6994], ["O", 0.1814, 0.5431, 0.8537], ["Nb", 0.2159, 0.257, 0.7991], ["O", 0.3467, 0.6598, 0.9628], ["Nb", 0.208, 0.5788, 0.9325], ["O", 0.8066, 0.1943, 0.963], ["O", 0.3213, 0.7625, 0.9195], ["Nb", 0.3855, 0.1455, 0.6905], ["O", 0.6433, 0.8247, 0.9635], ["O", 0.0503, 0.5655, 0.9141], ["O", 0.3297, 0.98, 0.7124], ["Nb", 0.348, 0.9378, 0.751], ["O", 0.0172, 0.1402, 0.6595], ["O", 0.7641, 0.2491, 0.9066], ["O", 0.0296, 0.0339, 0.9614], ["Sr", 0.5092, 0.3732, 0.7615], ["Nb", 0.0003, 0.6801, 0.9417], ["Nb", 0.5256, 0.3503, 0.6396], ["O", 0.5041, 0.6446, 0.6531], ["O", 0.4937, 0.4609, 0.9629], ["Nb", 0.9066, 0.0582, 0.8001], ["N", 0.0093, 0.0293, 0.6131], ["O", 0.6429, 0.3045, 0.6129], ["O", 0.2598, 0.4771, 0.9087], ["O", 0.9848, 0.4395, 0.7581], ["Nb", 0.0335, 0.8498, 0.794], ["N", 0.5013, 0.9867, 0.959], ["Sr", 0.0223, 0.9167, 0.6927], ["O", 0.3341, 0.1847, 0.6124], ["Nb", 0.1728, 0.1464, 0.6355], ["N", 0.8487, 0.8521, 0.7898], ["O", 0.1997, 0.3351, 0.6144], ["N", 0.7055, 0.8417, 0.6147], ["O", 0.1532, 0.3397, 0.9606], ["O", 0.2133, 0.0445, 0.6611], ["Nb", 0.6804, 0.9234, 0.6918], ["O", 0.0534, 0.2022, 0.8271], ["O", 0.1212, 0.0509, 0.7974], ["O", 0.8196, 0.406, 0.6971], ["Nb", 0.4698, 0.3159, 0.9395], ["O", 0.5137, 0.4353, 0.9064], ["Nb", 0.1395, 0.4012, 0.7545], ["O", 0.708, 0.3421, 0.779], ["O", 0.1174, 0.3412, 0.7169], ["O", 0.7215, 0.0134, 0.8029], ["N", 0.9454, 0.465, 0.8205], ["O", 0.3878, 0.3198, 0.8106], ["Sr", 0.5961, 0.7638, 0.8147], ["O", 0.9909, 0.7087, 0.6673], ["O", 0.5014, 0.491, 0.6132], ["N", 0.8264, 0.6703, 0.6161], ["Nb", 0.1083, 0.1847, 0.9379], ["O", 0.6551, 0.9984, 0.9177], ["N", 0.6863, 0.0398, 0.6608], ["Nb", 0.6254, 0.1225, 0.6331], ["O", 0.2654, 0.2094, 0.9194], ["O", 0.7485, 0.9963, 0.8643], ["Nb", 0.7918, 0.7497, 0.7522], ["O", 0.1812, 0.4233, 0.7992], ["O", 0.2569, 0.3078, 0.7619], ["Nb", 0.885, 0.478, 0.7845], ["O", 0.5074, 0.1837, 0.9203], ["N", 0.5167, 0.1881, 0.6586], ["O", 0.9703, 0.8504, 0.7407], ["N", 0.8053, 0.1536, 0.6147], ["O", 0.2185, 0.4649, 0.6681], ["N", 0.5277, 0.2855, 0.7125], ["Nb", 0.6615, 0.1665, 0.9388], ["O", 0.0363, 0.7889, 0.9113], ["O", 0.711, 0.8162, 0.727], ["N", 0.2858, 0.5799, 0.7482]]}, "definitions": "The barrier for holes is the channel's valence edge less the insulator's, and that for electrons is the insulator's conduction edge less the channel's. By our own rule, the glass's valence edge passes over one filled level for every 20 anions, which in oxides usually puts it 0.2 to 0.7 eV under the highest, and with nitrogen can put it further. Its conduction edge passes over up to as many empty levels that are spread over fewer than ten atoms.", "run_times": ["r²SCAN and HSE06 on the channel's crystal (4 atoms): 11 s on 16 vCPUs (Intel Xeon).", "melt, quench and vibrations of the glass with PET-MAD, 6 runs (105 atoms): 2,121 to 2,283 s each on 4 vCPUs (AMD EPYC).", "r²SCAN relaxation of the glass in the DFT code, 6 runs (105 atoms): 254 to 890 s each on 16 vCPUs (AMD EPYC).", "levels of the glass in the DFT code, once with HSE06 and twice with dielectric-dependent PBE0, 6 runs (105 atoms): 265 to 1,353 s each on 16 vCPUs (AMD EPYC, Intel Xeon).", "melt and quench of the insulator on the channel with PET-MAD, 10 runs (281 atoms): 829 to 3,522 s each on 16 vCPUs (AMD EPYC, Intel Xeon).", "r²SCAN relaxation of the stack in the DFT code, 10 runs (371 atoms): 486 to 1,485 s each on 16 vCPUs (AMD EPYC, Intel Xeon)."]}